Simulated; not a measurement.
{"material": "amorphous Al₀.₆Hf₀.₄O₁.₇ on GaP", "family": "amorphous insulators on silicon, germanium and other cubic channels", "design": {"channel": "GaP", "host": "Al", "guest": "Hf", "share": 0.4, "nitrogen": 0}, "what": "one periodic stack of amorphous Al₀.₆Hf₀.₄O₁.₇ and GaP(001), with two interfaces", "formula": "Al30Ga48Hf20O97P40", "method": "A stack is periodic, with two abrupt interfaces on GaP(001), and has no native oxide, interlayer, hydrogen or fixed charge. Both of the channel's faces end in Ga. The insulator has just enough extra anions to take the electrons of the faces' cut bonds. The insulator was melted and quenched between the faces by the learned potential PET-MAD, with every mass set to 25 u, under restraints that keep the channel whole, its back bonds free of anions, the anions apart and the film unpolarised. Then r²SCAN relaxed it for up to about eight steps at one k-point, with the channel's inner planes held, and lined up the two sides by the potentials at their atoms. The insulator's edges are medians over 6 cells of the glass alone, which PET-MAD quenched and r²SCAN relaxed. They are from PBE0 with 1/ε∞ of exact exchange, in one snapshot of PET-MAD's zero-point and 300 K vibrations. The channel's edges are HSE06's at r²SCAN's lattice, with the valence edge raised as spin–orbit coupling raises r²SCAN's. The code is our DFT code, but for the channel's lattice and spin–orbit shift and the glass's ε∞, which are VASP's.", "check_against_measurements": {"summary": "This method failed its check, against internal photoemission from one group on 12 channels and photoemission from seven groups on silicon. Between channels, a change in the insulator's conduction edge over the channel's valence edge was 0.68 eV off (root mean square), where 0.5 was allowed and predicting no change gives 0.70. A change of insulator was 0.69 eV off for electrons, against 0.64, and 0.87 for holes, against 0.92. Without silica, both were about twice as far off as predicting no change. Against internal photoemission, the conduction edges of insulators other than silica lay 0.5 eV too low on silicon, on average, and 0.5 eV too high on germanium. Barriers for holes were 0.7 eV too high on average, and Al₂O₃'s and HfO₂'s on silicon 0.9 to 2.3 eV too high. Nine of the alloy channels weren't compared, SiGe among them. The channel's gap, which the barrier for electrons subtracts, is unchecked, as are the density, the permittivity and the bonds.", "properties": {}}, "caveats": ["The potential feels no long-range field, and it sets where the ions near the interface end up, and so the interface's dipole. Melting eight pairs again in r²SCAN moved their mean barriers by up to 0.7 eV, and the standard errors leave that out.", "A stack has a gap if r²SCAN gives it over 0.3 eV at its one k-point. The others are averaged in, and the mean is unsound if they are the majority.", "By our own rule, a cell is partly crystallised if its cations' strongest Bragg peak is over half a perfect crystal's. Glassy ones have 0.15 to 0.4 of it, and some lie between.", "The hybrid's gaps of these glasses can miss those of real films by about 2 eV either way. Silica's is 9.9 eV against a measured 8.9 (Afanas'ev and Stesmans, 2000)."], "against_photoemission": "This very pair wasn't compared. In the check's Al₂O₃ on GaP, the insulator's conduction edge over the channel's valence edge is 0.21 eV below one group's measured value, and the barrier for holes is 1.27 eV above what follows from that group's gap of the insulator. This design may miss by another amount.", "this_stack": {"electron_barrier_ev": 1.897, "hole_barrier_ev": 2.678, "r2scan_gap_at_one_k_point_ev": 2.24}, "mean_of_all_stacks": {"electron_barrier_ev": 1.929, "hole_barrier_ev": 2.645, "percent_with_a_gap": 100.0}, "partly_crystallised": false, "strongest_bragg_peak_of_the_cations": 0.18, "mean_atom_of_the_channel_faces": {"bonds_to_insulator_anions": 2.0, "bonds_to_insulator_cations": 0.062, "bonds_along_the_face": 0.0, "share_with_under_four_bonds": 0.0}, "largest_force_left_ev_angstrom": 0.109, "quench_ps": 13.8, "structure_from_learned_potential": {"lattice_angstrom": [[10.9, 0.0, 0.0], [0.0, 10.9, 0.0], [0.0, 0.0, 31.904]], "sites_fractional": [["Ga", 0.9866, 0.0029, 0.4245], ["Ga", 0.2733, 0.2733, 0.4266], ["Ga", 0.975, 0.4795, 0.4374], ["Ga", 0.2853, 0.7771, 0.4344], ["Ga", 0.5103, 0.9819, 0.4306], ["Ga", 0.7778, 0.2663, 0.4147], ["Ga", 0.4947, 0.4845, 0.423], ["Ga", 0.7789, 0.7805, 0.4313], ["P", 0.1208, 0.379, 0.3887], ["P", 0.3871, 0.1262, 0.3887], ["P", 0.1318, 0.8772, 0.3906], ["P", 0.3799, 0.6323, 0.3864], ["P", 0.6261, 0.3739, 0.3791], ["P", 0.8846, 0.1262, 0.3766], ["P", 0.6347, 0.8722, 0.384], ["P", 0.8823, 0.6288, 0.391], ["Ga", 0.0113, 0.2585, 0.3399], ["Ga", 0.2538, 0.0037, 0.3451], ["Ga", 0.0051, 0.7519, 0.3449], ["Ga", 0.2504, 0.5045, 0.3444], ["Ga", 0.4986, 0.2468, 0.3406], ["Ga", 0.7487, 0.9993, 0.3399], ["Ga", 0.5037, 0.75, 0.342], ["Ga", 0.7546, 0.5093, 0.3427], ["P", 0.125, 0.125, 0.2989], ["P", 0.375, 0.375, 0.2989], ["P", 0.125, 0.625, 0.2989], ["P", 0.375, 0.875, 0.2989], ["P", 0.625, 0.125, 0.2989], ["P", 0.875, 0.375, 0.2989], ["P", 0.625, 0.625, 0.2989], ["P", 0.875, 0.875, 0.2989], ["Ga", 0.0, 0.0, 0.2562], ["Ga", 0.25, 0.25, 0.2562], ["Ga", 0.0, 0.5, 0.2562], ["Ga", 0.25, 0.75, 0.2562], ["Ga", 0.5, 0.0, 0.2562], ["Ga", 0.75, 0.25, 0.2562], ["Ga", 0.5, 0.5, 0.2562], ["Ga", 0.75, 0.75, 0.2562], ["P", 0.125, 0.375, 0.2135], ["P", 0.375, 0.125, 0.2135], ["P", 0.125, 0.875, 0.2135], ["P", 0.375, 0.625, 0.2135], ["P", 0.625, 0.375, 0.2135], ["P", 0.875, 0.125, 0.2135], ["P", 0.625, 0.875, 0.2135], ["P", 0.875, 0.625, 0.2135], ["Ga", 0.0, 0.25, 0.1708], ["Ga", 0.25, 0.0, 0.1708], ["Ga", 0.0, 0.75, 0.1708], ["Ga", 0.25, 0.5, 0.1708], ["Ga", 0.5, 0.25, 0.1708], ["Ga", 0.75, 0.0, 0.1708], ["Ga", 0.5, 0.75, 0.1708], ["Ga", 0.75, 0.5, 0.1708], ["P", 0.125, 0.125, 0.1281], ["P", 0.375, 0.375, 0.1281], ["P", 0.125, 0.625, 0.1281], ["P", 0.375, 0.875, 0.1281], ["P", 0.625, 0.125, 0.1281], ["P", 0.875, 0.375, 0.1281], ["P", 0.625, 0.625, 0.1281], ["P", 0.875, 0.875, 0.1281], ["Ga", 0.0026, 0.9971, 0.0853], ["Ga", 0.2468, 0.2505, 0.0843], ["Ga", 0.0018, 0.4964, 0.0836], ["Ga", 0.2501, 0.7491, 0.0837], ["Ga", 0.4936, 0.0049, 0.0866], ["Ga", 0.7502, 0.2513, 0.0868], ["Ga", 0.4955, 0.5049, 0.0863], ["Ga", 0.7527, 0.7454, 0.0847], ["P", 0.1218, 0.3695, 0.0385], ["P", 0.3682, 0.1208, 0.0414], ["P", 0.1229, 0.872, 0.0395], ["P", 0.372, 0.6224, 0.0404], ["P", 0.6173, 0.3711, 0.0467], ["P", 0.879, 0.1301, 0.0441], ["P", 0.6199, 0.8805, 0.0462], ["P", 0.8694, 0.6088, 0.0394], ["Ga", 0.0158, 0.2201, 0.9955], ["Ga", 0.2459, 0.9978, 0.9952], ["Ga", 0.9721, 0.7616, 0.0024], ["Ga", 0.2528, 0.4864, 0.9948], ["Ga", 0.4776, 0.2684, 0.0042], ["Ga", 0.7487, 0.0056, 0.007], ["Ga", 0.5227, 0.7355, 0.0051], ["Ga", 0.7262, 0.4837, 0.9981], ["Hf", 0.3319, 0.4986, 0.5898], ["O", 0.9378, 0.5184, 0.9241], ["O", 0.2691, 0.8703, 0.6961], ["Al", 0.7045, 0.9567, 0.686], ["O", 0.3851, 0.5042, 0.5257], ["O", 0.0074, 0.2327, 0.7893], ["O", 0.8426, 0.3791, 0.4523], ["O", 0.9477, 0.078, 0.5481], ["O", 0.0075, 0.3226, 0.5447], ["O", 0.8531, 0.6481, 0.7236], ["Al", 0.2306, 0.6388, 0.7822], ["O", 0.4973, 0.5484, 0.9046], ["Al", 0.8292, 0.5764, 0.8861], ["Al", 0.3667, 0.6645, 0.5183], ["Hf", 0.5764, 0.6876, 0.6427], ["O", 0.6279, 0.6129, 0.9814], ["Al", 0.9144, 0.7915, 0.7151], ["O", 0.0086, 0.7771, 0.6691], ["O", 0.1005, 0.1257, 0.8859], ["O", 0.8475, 0.8773, 0.9903], ["Hf", 0.7171, 0.2243, 0.9268], ["O", 0.3735, 0.5928, 0.8052], ["O", 0.146, 0.1238, 0.9717], ["O", 0.7672, 0.2196, 0.5395], ["O", 0.3798, 0.3878, 0.4495], ["O", 0.0475, 0.512, 0.4862], ["O", 0.7377, 0.4763, 0.8587], ["O", 0.5846, 0.2746, 0.8788], ["O", 0.2583, 0.698, 0.4823], ["O", 0.7197, 0.1929, 0.7795], ["O", 0.5481, 0.2247, 0.9543], ["O", 0.1398, 0.3494, 0.9356], ["O", 0.623, 0.2833, 0.6202], ["O", 0.7235, 0.7297, 0.4845], ["Al", 0.25, 0.2225, 0.6014], ["Al", 0.1899, 0.2017, 0.9241], ["O", 0.3194, 0.4463, 0.6523], ["O", 0.2597, 0.9635, 0.8559], ["O", 0.0357, 0.9903, 0.8206], ["O", 0.9336, 0.6117, 0.5655], ["O", 0.401, 0.7604, 0.8771], ["O", 0.3409, 0.4355, 0.7295], ["O", 0.7182, 0.5598, 0.6518], ["O", 0.6821, 0.007, 0.6318], ["O", 0.6037, 0.4996, 0.4675], ["O", 0.0103, 0.1992, 0.7146], ["Al", 0.147, 0.1909, 0.7555], ["O", 0.1787, 0.6017, 0.9625], ["O", 0.9135, 0.2487, 0.9478], ["O", 0.3707, 0.2013, 0.6364], ["Hf", 0.5504, 0.1673, 0.7524], ["Al", 0.3835, 0.5881, 0.8633], ["O", 0.67, 0.7625, 0.5982], ["Al", 0.6261, 0.8458, 0.5093], ["O", 0.3181, 0.9275, 0.9513], ["O", 0.0517, 0.8161, 0.7432], ["O", 0.4708, 0.0727, 0.7966], ["Al", 0.7489, 0.8984, 0.5954], ["Al", 0.3178, 0.5663, 0.6925], ["O", 0.1837, 0.0315, 0.7512], ["Al", 0.0905, 0.9629, 0.874], ["O", 0.9578, 0.6093, 0.8527], ["Al", 0.3469, 0.3169, 0.6869], ["Al", 0.8474, 0.5357, 0.6865], ["O", 0.7394, 0.7039, 0.9051], ["O", 0.4378, 0.6727, 0.688], ["O", 0.693, 0.4865, 0.541], ["Hf", 0.0235, 0.6949, 0.6122], ["Hf", 0.9637, 0.1571, 0.8449], ["Al", 0.8893, 0.2254, 0.5772], ["Al", 0.4303, 0.8769, 0.917], ["O", 0.7952, 0.2037, 0.8648], ["O", 0.5231, 0.7199, 0.5191], ["O", 0.909, 0.8653, 0.6011], ["O", 0.9408, 0.1402, 0.6243], ["O", 0.8357, 0.9253, 0.7116], ["Al", 0.0549, 0.1793, 0.6632], ["O", 0.9922, 0.1107, 0.4708], ["Hf", 0.688, 0.4411, 0.6039], ["Al", 0.5975, 0.6524, 0.9284], ["O", 0.9975, 0.3421, 0.8644], ["O", 0.3893, 0.8939, 0.453], ["O", 0.8621, 0.9194, 0.4544], ["Hf", 0.0882, 0.6425, 0.9124], ["Hf", 0.3933, 0.084, 0.8525], ["O", 0.1754, 0.1111, 0.5685], ["O", 0.3363, 0.2052, 0.9009], ["Al", 0.9891, 0.3675, 0.92], ["O", 0.6619, 0.1054, 0.7047], ["O", 0.1508, 0.4976, 0.793], ["Hf", 0.8257, 0.8738, 0.9271], ["O", 0.1472, 0.8396, 0.5937], ["Al", 0.1501, 0.761, 0.6975], ["O", 0.1278, 0.508, 0.5842], ["Al", 0.2531, 0.7914, 0.8569], ["Hf", 0.9901, 0.4627, 0.8175], ["Hf", 0.6755, 0.3338, 0.4988], ["O", 0.2404, 0.2077, 0.7069], ["O", 0.2416, 0.2446, 0.4854], ["O", 0.9259, 0.9706, 0.8903], ["O", 0.8395, 0.3971, 0.7885], ["Hf", 0.6877, 0.3295, 0.8275], ["O", 0.9801, 0.5407, 0.6521], ["Hf", 0.7988, 0.0568, 0.4983], ["Al", 0.0234, 0.4217, 0.6185], ["O", 0.2557, 0.2486, 0.7934], ["Al", 0.4318, 0.855, 0.685], ["O", 0.5147, 0.2824, 0.5121], ["O", 0.5279, 0.3292, 0.7909], ["O", 0.8265, 0.383, 0.702], ["O", 0.1252, 0.8158, 0.8906], ["Al", 0.2599, 0.0364, 0.6989], ["O", 0.7346, 0.041, 0.9488], ["O", 0.5003, 0.9931, 0.8877], ["O", 0.2234, 0.6199, 0.8701], ["O", 0.303, 0.3273, 0.5637], ["O", 0.3209, 0.6779, 0.5711], ["O", 0.3791, 0.3848, 0.973], ["O", 0.2058, 0.7867, 0.8037], ["Al", 0.0215, 0.502, 0.5382], ["O", 0.8691, 0.3694, 0.6053], ["O", 0.5983, 0.8348, 0.6872], ["O", 0.7248, 0.9376, 0.5421], ["O", 0.6177, 0.9752, 0.4771], ["O", 0.964, 0.7551, 0.9434], ["Hf", 0.0427, 0.9933, 0.5993], ["O", 0.2154, 0.6415, 0.7278], ["O", 0.497, 0.2666, 0.7012], ["O", 0.2123, 0.6736, 0.6479], ["Al", 0.1179, 0.9113, 0.7801], ["O", 0.7244, 0.3965, 0.9488], ["O", 0.1222, 0.2963, 0.6314], ["Al", 0.287, 0.7774, 0.6122], ["Hf", 0.5473, 0.1498, 0.6524], ["O", 0.4265, 0.835, 0.6287], ["Hf", 0.3507, 0.4004, 0.7924], ["O", 0.5162, 0.5361, 0.6071], ["O", 0.1444, 0.0465, 0.6537], ["Al", 0.6384, 0.6049, 0.5065], ["Hf", 0.0936, 0.1857, 0.5163], ["O", 0.7145, 0.1818, 0.4611], ["O", 0.4309, 0.0257, 0.6955], ["Hf", 0.4491, 0.3553, 0.9119], ["Al", 0.3691, 0.3492, 0.5071], ["O", 0.3708, 0.418, 0.8584], ["Hf", 0.8585, 0.2627, 0.7433], ["O", 0.5329, 0.7909, 0.9482]]}, "structure_after_r2scan": {"lattice_angstrom": [[10.9, 0.0, 0.0], [0.0, 10.9, 0.0], [0.0, 0.0, 31.904]], "sites_fractional": [["Ga", 0.9819, 0.9998, 0.4253], ["Ga", 0.2665, 0.2703, 0.4264], ["Ga", 0.9713, 0.4758, 0.4375], ["Ga", 0.2811, 0.7735, 0.4333], ["Ga", 0.5054, 0.981, 0.4295], ["Ga", 0.7744, 0.2633, 0.4151], ["Ga", 0.4898, 0.4799, 0.4232], ["Ga", 0.7736, 0.7776, 0.4316], ["P", 0.1169, 0.3775, 0.3882], ["P", 0.3833, 0.1251, 0.3885], ["P", 0.1282, 0.8761, 0.3904], ["P", 0.3781, 0.6297, 0.3861], ["P", 0.6238, 0.3724, 0.3792], ["P", 0.8821, 0.1239, 0.3768], ["P", 0.6321, 0.8709, 0.3836], ["P", 0.8802, 0.6275, 0.3913], ["Ga", 0.0085, 0.256, 0.3399], ["Ga", 0.2513, 0.0017, 0.3449], ["Ga", 0.003, 0.7505, 0.3449], ["Ga", 0.2487, 0.5022, 0.3443], ["Ga", 0.497, 0.2457, 0.3406], ["Ga", 0.7474, 0.9979, 0.3399], ["Ga", 0.5019, 0.7486, 0.3419], ["Ga", 0.7534, 0.5079, 0.3431], ["P", 0.125, 0.125, 0.2989], ["P", 0.375, 0.375, 0.2989], ["P", 0.125, 0.625, 0.2989], ["P", 0.375, 0.875, 0.2989], ["P", 0.625, 0.125, 0.2989], ["P", 0.875, 0.375, 0.2989], ["P", 0.625, 0.625, 0.2989], ["P", 0.875, 0.875, 0.2989], ["Ga", 0.0, 0.0, 0.2562], ["Ga", 0.25, 0.25, 0.2562], ["Ga", 0.0, 0.5, 0.2562], ["Ga", 0.25, 0.75, 0.2562], ["Ga", 0.5, 0.0, 0.2562], ["Ga", 0.75, 0.25, 0.2562], ["Ga", 0.5, 0.5, 0.2562], ["Ga", 0.75, 0.75, 0.2562], ["P", 0.125, 0.375, 0.2135], ["P", 0.375, 0.125, 0.2135], ["P", 0.125, 0.875, 0.2135], ["P", 0.375, 0.625, 0.2135], ["P", 0.625, 0.375, 0.2135], ["P", 0.875, 0.125, 0.2135], ["P", 0.625, 0.875, 0.2135], ["P", 0.875, 0.625, 0.2135], ["Ga", 0.0, 0.25, 0.1708], ["Ga", 0.25, 0.0, 0.1708], ["Ga", 0.0, 0.75, 0.1708], ["Ga", 0.25, 0.5, 0.1708], ["Ga", 0.5, 0.25, 0.1708], ["Ga", 0.75, 0.0, 0.1708], ["Ga", 0.5, 0.75, 0.1708], ["Ga", 0.75, 0.5, 0.1708], ["P", 0.125, 0.125, 0.1281], ["P", 0.375, 0.375, 0.1281], ["P", 0.125, 0.625, 0.1281], ["P", 0.375, 0.875, 0.1281], ["P", 0.625, 0.125, 0.1281], ["P", 0.875, 0.375, 0.1281], ["P", 0.625, 0.625, 0.1281], ["P", 0.875, 0.875, 0.1281], ["Ga", 0.0019, 0.9978, 0.085], ["Ga", 0.2466, 0.2506, 0.0842], ["Ga", 0.001, 0.4972, 0.0836], ["Ga", 0.2494, 0.7499, 0.0837], ["Ga", 0.4933, 0.0052, 0.0865], ["Ga", 0.7496, 0.2521, 0.0868], ["Ga", 0.4957, 0.5053, 0.0861], ["Ga", 0.7518, 0.7465, 0.0845], ["P", 0.1221, 0.3708, 0.0386], ["P", 0.368, 0.1212, 0.0409], ["P", 0.1234, 0.8734, 0.039], ["P", 0.3726, 0.6243, 0.0402], ["P", 0.6176, 0.3724, 0.0461], ["P", 0.8785, 0.132, 0.0438], ["P", 0.6192, 0.8815, 0.0454], ["P", 0.8685, 0.6106, 0.039], ["Ga", 0.0164, 0.2217, 0.9953], ["Ga", 0.2458, 0.999, 0.9941], ["Ga", 0.9719, 0.7635, 0.0019], ["Ga", 0.2534, 0.489, 0.9951], ["Ga", 0.4764, 0.2705, 0.0038], ["Ga", 0.7487, 0.0067, 0.0065], ["Ga", 0.5209, 0.7388, 0.0036], ["Ga", 0.7249, 0.4875, 0.9972], ["Hf", 0.3194, 0.4905, 0.5894], ["O", 0.9378, 0.521, 0.9249], ["O", 0.2562, 0.8617, 0.6956], ["Al", 0.6899, 0.9462, 0.6859], ["O", 0.3747, 0.4965, 0.5253], ["O", 0.0162, 0.2353, 0.7908], ["O", 0.8381, 0.3773, 0.452], ["O", 0.9383, 0.0715, 0.5478], ["O", 0.9965, 0.3163, 0.5443], ["O", 0.8419, 0.6433, 0.7229], ["Al", 0.2277, 0.6343, 0.7814], ["O", 0.496, 0.5519, 0.9038], ["Al", 0.8301, 0.5803, 0.8868], ["Al", 0.3567, 0.6563, 0.5176], ["Hf", 0.564, 0.6766, 0.643], ["O", 0.6248, 0.6158, 0.9803], ["Al", 0.9034, 0.7864, 0.7149], ["O", 0.9968, 0.7715, 0.6687], ["O", 0.1031, 0.1259, 0.8853], ["O", 0.8492, 0.8802, 0.9898], ["Hf", 0.7161, 0.2265, 0.9266], ["O", 0.3717, 0.5926, 0.804], ["O", 0.1461, 0.1264, 0.9715], ["O", 0.7565, 0.2121, 0.5392], ["O", 0.3727, 0.3844, 0.4489], ["O", 0.0453, 0.5044, 0.4863], ["O", 0.7396, 0.4812, 0.8588], ["O", 0.5867, 0.2825, 0.8788], ["O", 0.2513, 0.6948, 0.4811], ["O", 0.7241, 0.1978, 0.779], ["O", 0.5476, 0.2264, 0.9539], ["O", 0.1387, 0.3503, 0.9361], ["O", 0.6117, 0.2727, 0.6194], ["O", 0.7124, 0.7247, 0.4837], ["Al", 0.2372, 0.2176, 0.602], ["Al", 0.1904, 0.2036, 0.9238], ["O", 0.3056, 0.4396, 0.6525], ["O", 0.2547, 0.9627, 0.8521], ["O", 0.0304, 0.9897, 0.8198], ["O", 0.9239, 0.6056, 0.5641], ["O", 0.3988, 0.7632, 0.8752], ["O", 0.3351, 0.4297, 0.7297], ["O", 0.7031, 0.5463, 0.6529], ["O", 0.669, 0.9974, 0.6318], ["O", 0.597, 0.4939, 0.468], ["O", 0.0069, 0.1897, 0.7157], ["Al", 0.1519, 0.1844, 0.7573], ["O", 0.1794, 0.6043, 0.9626], ["O", 0.912, 0.2497, 0.948], ["O", 0.3598, 0.2029, 0.6365], ["Hf", 0.5541, 0.1732, 0.7537], ["Al", 0.383, 0.5901, 0.8625], ["O", 0.6637, 0.7514, 0.6], ["Al", 0.614, 0.8403, 0.5081], ["O", 0.3149, 0.933, 0.9488], ["O", 0.0407, 0.8118, 0.743], ["O", 0.4723, 0.0744, 0.7952], ["Al", 0.7368, 0.8901, 0.5953], ["Al", 0.3051, 0.5577, 0.6925], ["O", 0.1804, 0.0243, 0.7515], ["Al", 0.0889, 0.9631, 0.8731], ["O", 0.9599, 0.6118, 0.8536], ["Al", 0.3398, 0.31, 0.6865], ["Al", 0.8355, 0.5306, 0.6862], ["O", 0.7395, 0.7076, 0.9049], ["O", 0.4238, 0.6643, 0.6878], ["O", 0.6834, 0.4783, 0.5414], ["Hf", 0.0111, 0.6891, 0.6114], ["Hf", 0.9635, 0.1576, 0.8458], ["Al", 0.8782, 0.2188, 0.5767], ["Al", 0.4284, 0.8821, 0.9146], ["O", 0.7952, 0.2075, 0.8645], ["O", 0.5135, 0.7127, 0.5192], ["O", 0.8973, 0.8589, 0.6004], ["O", 0.9269, 0.1328, 0.6241], ["O", 0.8231, 0.9183, 0.7103], ["Al", 0.0382, 0.1713, 0.6632], ["O", 0.9869, 0.1073, 0.471], ["Hf", 0.675, 0.4304, 0.6041], ["Al", 0.596, 0.6569, 0.9273], ["O", 0.9971, 0.3427, 0.8657], ["O", 0.3872, 0.8886, 0.4517], ["O", 0.856, 0.9162, 0.4541], ["Hf", 0.0884, 0.6446, 0.9127], ["Hf", 0.3822, 0.0891, 0.849], ["O", 0.1659, 0.1047, 0.5691], ["O", 0.3349, 0.2097, 0.8996], ["Al", 0.9879, 0.3698, 0.9211], ["O", 0.643, 0.0907, 0.7056], ["O", 0.1534, 0.4908, 0.7937], ["Hf", 0.8257, 0.8773, 0.9268], ["O", 0.1356, 0.8339, 0.5927], ["Al", 0.1374, 0.7533, 0.6969], ["O", 0.1158, 0.4994, 0.5844], ["Al", 0.2502, 0.7911, 0.8553], ["Hf", 0.9933, 0.4638, 0.8196], ["Hf", 0.665, 0.3274, 0.4984], ["O", 0.2381, 0.201, 0.7086], ["O", 0.233, 0.2394, 0.4846], ["O", 0.9258, 0.975, 0.8902], ["O", 0.8456, 0.4023, 0.7896], ["Hf", 0.69, 0.335, 0.8281], ["O", 0.9658, 0.5364, 0.6511], ["Hf", 0.7881, 0.0505, 0.4986], ["Al", 0.0108, 0.4152, 0.6187], ["O", 0.2654, 0.238, 0.7958], ["Al", 0.4177, 0.8453, 0.6827], ["O", 0.5047, 0.2744, 0.5115], ["O", 0.5307, 0.3358, 0.7913], ["O", 0.8271, 0.3777, 0.7022], ["O", 0.1244, 0.8167, 0.8897], ["Al", 0.2488, 0.0291, 0.6976], ["O", 0.7341, 0.0424, 0.9482], ["O", 0.4914, 0.9996, 0.8842], ["O", 0.2226, 0.6199, 0.8699], ["O", 0.2894, 0.3203, 0.5632], ["O", 0.3045, 0.668, 0.5697], ["O", 0.379, 0.3874, 0.9727], ["O", 0.1988, 0.7813, 0.8025], ["Al", 0.0121, 0.4938, 0.5381], ["O", 0.8575, 0.3623, 0.6051], ["O", 0.5841, 0.8246, 0.6869], ["O", 0.7124, 0.929, 0.5421], ["O", 0.6113, 0.9713, 0.4764], ["O", 0.9649, 0.7591, 0.9427], ["Hf", 0.0311, 0.987, 0.5989], ["O", 0.2014, 0.6326, 0.7273], ["O", 0.4898, 0.26, 0.7014], ["O", 0.1978, 0.6664, 0.6467], ["Al", 0.11, 0.9059, 0.7797], ["O", 0.7233, 0.3995, 0.9481], ["O", 0.1081, 0.2891, 0.6322], ["Al", 0.2736, 0.7678, 0.6108], ["Hf", 0.534, 0.1394, 0.6529], ["O", 0.4153, 0.8187, 0.6267], ["Hf", 0.3505, 0.3988, 0.7929], ["O", 0.5034, 0.5268, 0.6067], ["O", 0.1323, 0.0419, 0.6538], ["Al", 0.6313, 0.5988, 0.5073], ["Hf", 0.0866, 0.1804, 0.517], ["O", 0.7085, 0.1776, 0.4605], ["O", 0.4136, 0.0147, 0.6871], ["Hf", 0.4487, 0.358, 0.9117], ["Al", 0.3594, 0.3424, 0.5068], ["O", 0.37, 0.42, 0.8579], ["Hf", 0.8656, 0.2668, 0.7455], ["O", 0.5301, 0.7955, 0.9466]]}, "definitions": "The barrier for holes is the channel's valence edge less the insulator's, and that for electrons is the insulator's conduction edge less the channel's. By our own rule, the glass's valence edge passes over one filled level for every 20 anions, which in oxides usually puts it 0.2 to 0.7 eV under the highest, and with nitrogen can put it further. Its conduction edge passes over up to as many empty levels that are spread over fewer than ten atoms.", "run_times": ["r²SCAN and HSE06 on the channel's crystal in our DFT code (8 atoms): 15 s on 16 vCPUs (AMD EPYC).", "melt, quench and vibrations of the glass with PET-MAD, 6 runs (108 atoms): 1,012 to 2,528 s each on 4 vCPUs (AMD EPYC, Intel Xeon).", "r²SCAN relaxation of the glass in our DFT code, 6 runs (108 atoms): 90 to 277 s each on 16 vCPUs (AMD EPYC, Intel Xeon).", "levels of the glass in our DFT code, once with HSE06 and twice with dielectric-dependent PBE0, 6 runs (108 atoms): 257 to 540 s each on 16 vCPUs (AMD EPYC, Intel Xeon).", "melt and quench of the insulator on the channel with PET-MAD, 10 runs (235 atoms): 700 to 1,082 s each on 16 vCPUs (AMD EPYC, Intel Xeon).", "r²SCAN relaxation of the stack in our DFT code, 10 runs (235 atoms): 134 to 686 s each on 16 vCPUs (AMD EPYC, Intel Xeon)."]}